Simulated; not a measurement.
{"series": "Ions by the loss of NEt2 from Ti(NEt2)ₙ, in the gas", "what_changes": "the number of NEt2 ligands, n", "about": "These values are gathered from the members' own records, and the series may have further members that aren't given here. A pair of members is compared in the methods that have both. The methods disagree on it if two put it in opposite orders, each by more than any stated margin, and it's otherwise too close to tell if one is within that margin. Signs are counted likewise. A percentage is null where the mean size is within the margin. Agreement between methods doesn't show that they're right.", "quantities": [{"quantity": "the threshold at 0 K of dissociative attachment, with the electron on what is lost, in eV", "methods_and_checks": ["A threshold is the least energy that an electron has to bring for the parts at rest, with no barrier or resonance calculated, and a negative one means that the step gives out energy. Single points in PySCF, in a triple-zeta basis with diffuse functions (quadruple zeta for CCSD(T)), on ωB97X-D3(BJ) structures, with a shared spin–orbit shift and, unless the value is vertical, zero-point energy. A member may never have been made. Each ion has the lowest form that any start reached. Other isomers weren't searched for, and may lie lower. Thresholds of attachment aren't checked against measurements."], "members": [{"member": "e⁻ + Ti(NEt2) → Ti + NEt2⁻", "note": "The methods disagree on the spin of Ti: the quintet is lower in r²SCAN-D4, by up to 0.37 eV. The relaxed Ti is taken as the triplet in every method. The doublet of Ti(NEt2) lies too close to its quartet to be sure of its spin. Its own record has more doubts.", "ωB97M-V": 2.0, "PBE0-D3(BJ)": 2.5, "r²SCAN-D4": 2.88, "B2GP-PLYP-D3(BJ)": 2.06, "CCSD(T)": 2.12}, {"member": "e⁻ + Ti(NEt2)2 → Ti(NEt2) + NEt2⁻", "note": "The doublet of Ti(NEt2) lies too close to its quartet to be sure of its spin. In B2GP-PLYP-D3(BJ), Ti(NEt2) slid away from the electronic state that it started in.", "ωB97M-V": 2.81, "PBE0-D3(BJ)": 2.84, "r²SCAN-D4": 2.82, "B2GP-PLYP-D3(BJ)": 2.98}, {"member": "e⁻ + Ti(NEt2)4 → Ti(NEt2)3 + NEt2⁻", "ωB97M-V": 2.53, "PBE0-D3(BJ)": 2.59, "r²SCAN-D4": 2.61, "B2GP-PLYP-D3(BJ)": 2.92}], "agreement": {"margin": 0.05, "all methods": {"on_each_member's_sign": {"agree": 3, "disagree": 0}, "on_each_pair's_order": {"agree": 1, "disagree": 2}}, "PBE0-D3(BJ) against ωB97M-V": {"on_each_member's_sign": {"agree": 3, "disagree": 0}, "on_each_pair's_order": {"agree": 3, "disagree": 0}, "mean_difference": 0.197, "mean_absolute_difference_as_percent_of_the_mean_size": 8.0, "mean_absolute_difference_in_changes_between_members_as_percent_of_their_mean_size": 58.0}, "r²SCAN-D4 against ωB97M-V": {"on_each_member's_sign": {"agree": 3, "disagree": 0}, "on_each_pair's_order": {"agree": 1, "disagree": 2}, "mean_difference": 0.323, "mean_absolute_difference_as_percent_of_the_mean_size": 13.2, "mean_absolute_difference_in_changes_between_members_as_percent_of_their_mean_size": 107.4}, "B2GP-PLYP-D3(BJ) against ωB97M-V": {"on_each_member's_sign": {"agree": 3, "disagree": 0}, "on_each_pair's_order": {"agree": 3, "disagree": 0}, "mean_difference": 0.207, "mean_absolute_difference_as_percent_of_the_mean_size": 8.4, "mean_absolute_difference_in_changes_between_members_as_percent_of_their_mean_size": 40.7}}}, {"quantity": "the threshold at 0 K of dissociative ionisation, in eV", "methods_and_checks": ["A threshold is the least energy that an electron has to bring for the parts at rest, with no barrier or resonance calculated, and a negative one means that the step gives out energy. Single points in PySCF, in a triple-zeta basis with diffuse functions (quadruple zeta for CCSD(T)), on ωB97X-D3(BJ) structures, with a shared spin–orbit shift and, unless the value is vertical, zero-point energy. A member may never have been made. Each ion has the lowest form that any start reached. Other isomers weren't searched for, and may lie lower. The check that follows covers only the members that are marked as within it. On 16 measured thresholds of dissociative ionisation (of halomethanes, three hydrides and three carbonyls), ωB97M-V is off by a mean of 0.25 eV (2.1%), which passes the limit of 3% that was set beforehand, as do its trends."], "members": [{"member": "e⁻ + Ti(NEt2) → Ti⁺ + NEt2 + 2 e⁻", "note": "ωB97M-V is 0.68 eV from CCSD(T) for this value, so the main value is unsure. The doublet of Ti(NEt2) lies too close to its quartet to be sure of its spin. Its own record has more doubts.", "ωB97M-V": 9.26, "PBE0-D3(BJ)": 9.5, "r²SCAN-D4": 9.59, "B2GP-PLYP-D3(BJ)": 9.55, "CCSD(T)": 9.93}, {"member": "e⁻ + Ti(NEt2)2 → Ti(NEt2)⁺ (rearranged) + NEt2 + 2 e⁻", "note": "Ti(NEt2)⁺ has 2 new Ti–C contacts at a bonding distance (2.61 Å). So this value isn't comparable with an intact ion's.", "ωB97M-V": 8.93, "PBE0-D3(BJ)": 8.96, "r²SCAN-D4": 9.02, "B2GP-PLYP-D3(BJ)": 9.13}], "agreement": {"margin": 0.05, "all methods": {"on_each_member's_sign": {"agree": 2, "disagree": 0}, "on_each_pair's_order": {"agree": 1, "disagree": 0}}, "PBE0-D3(BJ) against ωB97M-V": {"on_each_member's_sign": {"agree": 2, "disagree": 0}, "on_each_pair's_order": {"agree": 1, "disagree": 0}, "mean_difference": 0.135, "mean_absolute_difference_as_percent_of_the_mean_size": 1.5, "mean_absolute_difference_in_changes_between_members_as_percent_of_their_mean_size": 63.6}, "r²SCAN-D4 against ωB97M-V": {"on_each_member's_sign": {"agree": 2, "disagree": 0}, "on_each_pair's_order": {"agree": 1, "disagree": 0}, "mean_difference": 0.21, "mean_absolute_difference_as_percent_of_the_mean_size": 2.3, "mean_absolute_difference_in_changes_between_members_as_percent_of_their_mean_size": 72.7}, "B2GP-PLYP-D3(BJ) against ωB97M-V": {"on_each_member's_sign": {"agree": 2, "disagree": 0}, "on_each_pair's_order": {"agree": 1, "disagree": 0}, "mean_difference": 0.245, "mean_absolute_difference_as_percent_of_the_mean_size": 2.7, "mean_absolute_difference_in_changes_between_members_as_percent_of_their_mean_size": 27.3}}}, {"quantity": "the threshold at 0 K of dissociative attachment, with the electron on what remains, in eV", "methods_and_checks": ["A threshold is the least energy that an electron has to bring for the parts at rest, with no barrier or resonance calculated, and a negative one means that the step gives out energy. Single points in PySCF, in a triple-zeta basis with diffuse functions (quadruple zeta for CCSD(T)), on ωB97X-D3(BJ) structures, with a shared spin–orbit shift and, unless the value is vertical, zero-point energy. A member may never have been made. Each ion has the lowest form that any start reached. Other isomers weren't searched for, and may lie lower. Thresholds of attachment aren't checked against measurements."], "members": [{"member": "e⁻ + Ti(NEt2) → Ti⁻ + NEt2", "note": "ωB97M-V is 0.35 eV from CCSD(T) for this value, so the main value is unsure. The doublet of Ti(NEt2) lies too close to its quartet to be sure of its spin. Its own record has more doubts.", "ωB97M-V": 2.6, "PBE0-D3(BJ)": 2.7, "r²SCAN-D4": 2.65, "B2GP-PLYP-D3(BJ)": 2.84, "CCSD(T)": 2.95}, {"member": "e⁻ + Ti(NEt2)2 → Ti(NEt2)⁻ + NEt2", "ωB97M-V": 2.73, "PBE0-D3(BJ)": 2.9, "r²SCAN-D4": 3.01, "B2GP-PLYP-D3(BJ)": 2.99}], "agreement": {"margin": 0.05, "all methods": {"on_each_member's_sign": {"agree": 2, "disagree": 0}, "on_each_pair's_order": {"agree": 1, "disagree": 0}}, "PBE0-D3(BJ) against ωB97M-V": {"on_each_member's_sign": {"agree": 2, "disagree": 0}, "on_each_pair's_order": {"agree": 1, "disagree": 0}, "mean_difference": 0.135, "mean_absolute_difference_as_percent_of_the_mean_size": 5.1, "mean_absolute_difference_in_changes_between_members_as_percent_of_their_mean_size": 53.8}, "r²SCAN-D4 against ωB97M-V": {"on_each_member's_sign": {"agree": 2, "disagree": 0}, "on_each_pair's_order": {"agree": 1, "disagree": 0}, "mean_difference": 0.165, "mean_absolute_difference_as_percent_of_the_mean_size": 6.2, "mean_absolute_difference_in_changes_between_members_as_percent_of_their_mean_size": 176.9}, "B2GP-PLYP-D3(BJ) against ωB97M-V": {"on_each_member's_sign": {"agree": 2, "disagree": 0}, "on_each_pair's_order": {"agree": 1, "disagree": 0}, "mean_difference": 0.25, "mean_absolute_difference_as_percent_of_the_mean_size": 9.4, "mean_absolute_difference_in_changes_between_members_as_percent_of_their_mean_size": 15.4}}}]}